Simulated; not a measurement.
{"formula": "TlY2PuO8", "space_group": "Cmmm", "property": "effective masses", "method": {"name": "r²SCAN without spin–orbit coupling or phonons, as the bare bands' conductivity masses, averaged over each edge's carriers at 300 K", "program": "The DFT code and BoltzTraP2 26.3.1", "known_error": "We have no test on magnets or on bands as narrow as its electrons', whose masses depend strongly on the functional, and whose real carriers often hop as small polarons."}, "notes": ["A carrier's mass is the harmonic mean over directions.", "The distance to the next band is the least at one k-point, among the states within 0.1 eV of the edge.", "The masses are averaged over magnetic domains.", "The moments are held in their order, which a real crystal may have lost at 300 K. Another order, even of nearly the same energy, can halve or double a heavy mass.", "In reality an actinide's 5f bands are much changed by spin–orbit coupling and by correlation, which are left out, so the figures for any edge that is made of them are only a rough guide.", "The remaining notes are on the crystal's structure and ground state.", "A partly filled 5f shell has several states in r²SCAN, and a calculation can end in one that is up to 0.1 eV per atom above the lowest, with another gap and another ranking of the magnetic orders.", "r²SCAN puts the filled 5f levels of plutonium too high and the empty ones too low, so the real gap may be much wider than r²SCAN's, as it was by 1.5 to 2 eV in our tests of three dioxides.", "With spin–orbit coupling a gap in r²SCAN is usually too narrow, so it needn't be nearer the real one than the gap without.", "r²SCAN can choose the wrong magnetic order, or give one to a crystal that really has none."], "caution": "The crystal's structure or ground state is in some doubt; see the notes after the results.", "values": {"electron_mass_mₑ": 32, "electron_masses_by_direction_mₑ": {"along a": 25, "along c": 33, "along b": 42}, "electron_density_of_states_mass_mₑ": 17, "effective_density_of_conduction_states_at_300_K_per_cm3": 1.8e+21, "distance_to_the_next_conduction_band_of_its_spin_eV": 0.02, "hole_mass_mₑ": 1.5, "hole_masses_by_direction_mₑ": {"along c": 1.1, "along b": 1.3, "along a": 2.6}, "hole_density_of_states_mass_mₑ": 1.5, "effective_density_of_valence_states_at_300_K_per_cm3": 4.6e+19, "distance_to_the_next_valence_band_of_its_spin_eV": 0.1}, "structure": {"cell": {"a": 6.811, "b": 7.201, "c": 7.143}, "sites": [["Tl", "2a", 0, 0, 0], ["Y", "4l", 0, 0.5, 0.2491], ["Pu", "2d", 0, 0, 0.5], ["O", "4g", 0.2983, 0, 0], ["O", "4h", 0.2933, 0, 0.5], ["O", "8n", 0, 0.1878, 0.293]], "relaxed_in": "r²SCAN", "starting_structure": "a calculated one from the Alexandria database"}, "ground_state": {"method": "r²SCAN", "program": "dft", "energy_above_hull_meV_per_atom": 91, "magnetic_order": "antiferromagnetic"}, "notes_on_the_results": {"notes": ["The magnetic cell is twice as large as the crystal's primitive cell. That folds the bands, so the next band can be the same one, brought from another wavevector.", "The remaining notes are on the crystal's structure and ground state.", "The ground state's moments on plutonium are the spins alone, without the orbital moments that spin–orbit coupling brings. The real moments on plutonium, and their order, may be quite different, or they may vanish."]}, "run_times": {"this_property": ["r²SCAN single point with band energies, 5 runs (24 atoms, 128 k-points, spin-polarised): from 64 s (bands at 48 k-points) to 3.7 min (bands at 320 k-points) on 16 vCPUs (Intel Xeon), summing to 13 min.", "BoltzTraP2, band interpolation and Boltzmann transport (24 atoms, 24 bands, 469 irreducible k-points): 8 s on 4 vCPUs (Intel Xeon).", "Together these used 3.5 vCPU-hours."]}}